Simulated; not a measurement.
{"formula": "Ti2AuN", "space_group": "Cmcm", "property": "Mössbauer parameters", "of": {"nucleus": "197Au"}, "method": {"name": "r²SCAN", "program": "dft", "known_error": "Those of linear gold(I) were 11 to 38% too small, and those of square-planar gold(III) up to 1.9 mm/s off, most of all where the measured one is near zero."}, "notes": ["Spin–orbit coupling is left out, which can move the gradients at and beside Au. In our tests it moved some heavy elements' by next to nothing, and Bi's in Bi₂Se₃ by over half.", "The line was fitted to shifts from −1.47 to +2.45 mm/s, so one outside that range may be further off."], "values": {"sites": {"Au": {"isomer_shift_mm_per_s": null, "quadrupole_splitting_mm_per_s": 2.12, "Vzz_1e21_V_per_m2": 20.0, "asymmetry": 0.06, "Vzz_axis": "along a (towards a neighbouring Au)"}}}, "structure": {"cell": {"a": 2.998, "b": 16.557, "c": 4.278}, "sites": [["Ti", "4c", 0, 0.1143, 0.25], ["Ti", "4c", 0, 0.2851, 0.25], ["Au", "4c", 0, 0.45, 0.25], ["N", "4c", 0, 0.7003, 0.25]], "relaxed_in": "r²SCAN", "starting_structure": "a calculated one from the Alexandria database"}, "ground_state": {"method": "r²SCAN", "program": "dft", "energy_above_hull_meV_per_atom": 0, "magnetic_order": "none"}, "notes_on_the_results": {"notes": ["The parameters are for atoms at rest. Velocities are for the γ ray of 77.3 keV. The splitting has the sign of eQVzz, for the ground level's tabulated quadrupole moment Q of +547 mb (Stone, IAEA, INDC(NDS)-0833, 2021).", "At Au the isomer shift comes out as +4.55 mm/s.", "By Löwdin's projections in the DFT code, Au's d orbitals hold 9.58 electrons, and dxy + dx²−y² − (dxz + dyz)/2 − dz² is −0.07, with z along the axis of Vzz. These counts move charge from anions to cations, so they compare only between sites with like neighbours, and to about 0.03 electron. A positive imbalance makes Vzz more positive, but uneven p orbitals, which aren't counted, often outweigh it.", "The isomer shift is against a source in Pt, from the density at the nucleus by a straight line that is fitted to the measured shifts of 12 sites. It misses those by nearly a fifth of their range, so the shift isn't given as a value."]}, "run_times": {"this_property": ["r²SCAN single point with electric field gradients (8 atoms, 4,160 k-points): 70 s on 4 vCPUs (Intel Xeon).", "r²SCAN single point with electric field gradients on a coarser k-mesh as a check (8 atoms, 1,800 k-points): 60 s on 4 vCPUs (Intel Xeon).", "r²SCAN single point (8 atoms, 960 k-points): 38 s on 4 vCPUs (AMD EPYC).", "Together these used 11 vCPU-minutes."]}}